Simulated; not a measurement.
{"material": "amorphous Si₂₆Ge₅Se₅₆S₁₃", "nominal_atomic_percent": {"Ge": 5.0, "S": 13.0, "Se": 56.0, "Si": 26.0}, "how_its_cells_were_made": "A learned potential (a NEP) cooled 6 melts of about 100 atoms (starting temperature 1200 K) at 0.7 K/ps, under 0.3 GPa, and another, PET-MAD, annealed them. VASP, in r²SCAN+rVV10 without spin, then relaxed each glass's atoms and volume at 0 K. The melts were cooled under a load, which was chosen to bring six trial glasses near their measured densities. So fast a quench leaves more disorder than a real glass has, and the composition may really crystallise or unmix.", "cell": "Number 2 of 6. One cell's values scatter about the glass's.", "atoms_in_the_cell": {"Ge": 5, "S": 13, "Se": 56, "Si": 26}, "structure": {"method": "A learned potential's quench, last relaxed in r²SCAN+rVV10 by our DFT code.", "cubic_cell_side_angstrom": 14.481, "positions_angstrom": {"Ge": [[5.4, 12.45, 11.85], [11.53, 5.47, 12.1], [14.01, 6.94, 13.12], [1.67, 4.71, 7.04], [1.59, 1.19, 8.05]], "S": [[11.31, 13.66, 3.58], [5.45, 14.33, 6.88], [3.14, 7.64, 2.12], [10.09, 9.82, 5.39], [5.27, 12.8, 14.06], [3.49, 1.19, 9.22], [9.58, 9.35, 11.6], [10.51, 6.59, 7.11], [10.27, 0.9, 9.52], [6.38, 3.08, 8.86], [7.2, 6.09, 10.72], [13.27, 8.25, 5.64], [6.17, 10.38, 11.43]], "Se": [[0.71, 1.86, 14.21], [7.28, 7.39, 5.48], [8.76, 11.94, 13.61], [0.28, 13.88, 8.98], [1.28, 6.8, 8.14], [14.39, 1.21, 3.26], [0.54, 4.67, 4.93], [12.41, 10.69, 13.68], [13.25, 1.98, 11.41], [2.42, 10.49, 0.37], [12.31, 7.67, 11.63], [5.85, 5.04, 1.77], [8.29, 13.39, 4.94], [9.66, 5.53, 13.6], [11.81, 13.04, 11.46], [8.34, 8.97, 8.41], [8.3, 12.35, 9.74], [3.22, 8.41, 5.25], [2.81, 3.03, 2.62], [4.97, 0.13, 3.55], [13.96, 12.57, 5.45], [2.07, 1.02, 5.73], [7.03, 14.0, 10.93], [7.3, 2.51, 4.73], [2.36, 13.68, 1.73], [0.53, 3.27, 8.56], [11.42, 12.22, 7.85], [7.03, 3.19, 12.34], [1.97, 10.34, 8.18], [12.9, 4.51, 5.91], [5.9, 10.8, 6.59], [10.01, 8.68, 0.74], [12.56, 10.43, 2.85], [10.35, 4.38, 10.36], [3.25, 5.28, 13.95], [11.77, 2.88, 1.27], [2.05, 13.52, 12.58], [4.42, 1.79, 14.28], [13.58, 4.61, 12.92], [11.01, 6.88, 3.52], [3.79, 4.53, 10.54], [2.77, 12.06, 5.3], [9.64, 2.31, 5.02], [12.38, 14.03, 0.33], [9.7, 1.32, 12.89], [12.56, 1.14, 6.49], [4.85, 7.7, 8.54], [13.88, 7.68, 0.93], [5.62, 8.4, 14.42], [1.0, 9.78, 11.76], [3.25, 12.34, 10.91], [5.43, 10.47, 2.98], [1.66, 7.59, 12.25], [0.17, 9.73, 9.6], [3.93, 4.12, 6.72], [8.75, 0.6, 1.64]], "Si": [[4.15, 9.39, 1.42], [9.58, 0.4, 3.76], [2.52, 1.4, 1.04], [6.04, 4.29, 10.61], [12.0, 6.55, 5.57], [10.58, 13.32, 9.64], [4.16, 3.76, 0.92], [6.58, 0.36, 5.12], [4.25, 3.16, 8.76], [10.21, 10.15, 13.52], [4.33, 10.41, 5.0], [3.15, 12.61, 14.37], [3.86, 14.07, 5.47], [10.66, 1.07, 0.43], [13.45, 1.36, 1.17], [9.22, 8.16, 6.45], [11.71, 8.92, 4.31], [8.58, 4.79, 11.77], [12.24, 9.23, 0.93], [4.5, 6.63, 0.81], [2.87, 8.32, 7.52], [8.2, 10.93, 11.68], [6.43, 8.66, 7.18], [11.42, 0.87, 11.42], [13.21, 13.6, 7.33], [12.99, 14.45, 4.58]]}}, "density": {"method": "The volume that VASP's r²SCAN+rVV10 gave after the learned potential's quench.", "known_error": "It was about 4% under the measured density in 32 chalcogenide glasses and films.", "g_per_cm3": 3.24}, "thermal_conductivity": {"method": "Calculated by the harmonic theory of Allen and Feldman, in r²SCAN+rVV10 without spin, by our plane-wave PAW DFT code. That relaxed the cell's atoms again at its volume, to 0.003 eV/Å, and found its force constants by perturbation theory, at 300 eV and Γ. They were interpolated to 4×4×4 wavevectors, with the long-ranged forces of the Born charges. A mode's diffusivity sums its couplings to the others by the heat flux, and we gave that sum's delta function a Gaussian's standard deviation of 0.55 meV, which is four spacings of the lower half of the modes. The modes have Bose–Einstein statistics, and the structure is frozen at every temperature. Anharmonicity, the long free paths of sound waves, any electrons' heat and a film's interfaces are left out.", "known_error": "It usually reads low, and it failed its check on changes. For about 35 chalcogenide glasses and films at room temperature, it gave a median of about 0.75 of the measured value, and 0.6 to 1.15 for eight in ten. Most bulk selenides read about 0.7, as did Ge₂Sb₂Te₅, the best-measured film, while one laboratory's films and two Te-rich glasses mostly read high. It followed the changes among bulk Ge–Ga–Se glasses, but among like tellurides it did worse than assuming none. Other temperatures are unchecked, and many such glasses soften or crystallise below 600 K.", "at_300_k_w_per_m_k": 0.164, "along_x_y_and_z_at_300_k_w_per_m_k": [0.18, 0.166, 0.144], "by_temperature_w_per_m_k": {"100 K": 0.136, "150 K": 0.149, "200 K": 0.156, "250 K": 0.161, "300 K": 0.164, "400 K": 0.167, "500 K": 0.168, "600 K": 0.169}}, "dielectric_response": {"method": "Perturbation theory in r²SCAN+rVV10 by our DFT code, on one shifted k-point, with the ions' part from the harmonic modes at Γ. One soft mode can dominate that part in a cell.", "known_error": "These weren't checked against measurements, and defect levels in a quenched cell's gap can inflate them. In 99 chalcogenide cells the electronic constant was a median 6% above that of a method in VASP, and the static one 9%.", "electronic_dielectric_constant": 4.75, "static_dielectric_constant": 6.18, "mean_born_charges_e": {"Ge": 2.25, "S": -1.33, "Se": -0.97, "Si": 2.31}}, "run_times": ["r²SCAN+rVV10 relaxation, perturbation theory with a field and Allen–Feldman sums in our DFT code (100 atoms): 988 s on 16 vCPUs (AMD EPYC)."]}